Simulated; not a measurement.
{"series": "Mo(PF3)6* → Mo(PF3)5* + PF3* on tetragonal MoSi₂(112)", "what_changes": "the layer that covers the face", "about": "These values are gathered from the members' own records, and the series may have further members that aren't given here. A pair of members is compared in the methods that have both. The methods disagree on it if two put it in opposite orders, each by more than any stated margin, and it's otherwise too close to tell if one is within that margin. Signs are counted likewise. A percentage is null where the mean size is within the margin. Agreement between methods doesn't show that they're right.", "quantities": [{"quantity": "the top above the free molecule, in eV", "methods_and_checks": ["Plane-wave PAW DFT. rev-vdW-DF2 made the structures and vibrations, from starts that learned potentials proposed, and r²SCAN+rVV10, optB88-vdW and RPBE are single points on those structures. optB88-vdW is close kin to rev-vdW-DF2, so their agreement shows little. RPBE has no dispersion, so it binds large fragments too weakly, to the slab and to each other. A star marks what is adsorbed. Energies are electronic, with no zero-point energy unless they say so. PET-MAD ran with D3 dispersion. A covered cell keeps its whole layer, and no barrier to getting through that is counted. Against 15 barriers of small molecules on Ru, Rh, Ir and NiAl, derived from measurements (three are those of functionals that match molecular beams, one of them RPBE), the mean absolute error was 0.41 eV (46% of the mean size) in rev-vdW-DF2, 0.50 (55%) in r²SCAN+rVV10, 0.35 (39%) in optB88-vdW and 0.16 (18%) in RPBE. On average rev-vdW-DF2 put the 7 from the gas 0.56 eV (77%) too low, the 5 splittings on the surface 0.29 eV (31%) too low and the 3 recombinations 0.28 eV (22%) too high. In rev-vdW-DF2, 29 differences between them of over 0.2 eV (0.87 on average) were 58% off, and 86% had the right sign. So rev-vdW-DF2 missed our pass mark (0.2 eV and 25%, with differences under 50% off and 85% right in sign). RPBE met it. Trends between faces are barely tested. No measured case had a halogen, a precursor or a large ligand, or was on Mo or a silicide. That check is of clean faces. Among spectators only two values were checked, water's binding among O on Ru and CO's barrier to burning among O on Rh (with 0.44 of a layer, against the measured 0.5), and the mean absolute error was 0.18 eV (20% of the mean size) in rev-vdW-DF2, 0.33 (37%) in r²SCAN+rVV10, 0.18 (21%) in optB88-vdW and 0.27 (30%) in RPBE. These are too few for a pass."], "members": [{"member": "none", "rev-vdW-DF2": 0.83, "r²SCAN+rVV10": 0.84, "optB88-vdW": 0.51, "RPBE": 1.97}, {"member": "N(CH3)2*, 2 in the cell, or 1.2 a nm²", "rev-vdW-DF2": 0.71, "r²SCAN+rVV10": 0.74, "optB88-vdW": 0.31, "RPBE": 1.93}, {"member": "PF3*, 3 in the cell, or 1.8 a nm²", "note": "Its own record lists doubts.", "rev-vdW-DF2": 0.57, "r²SCAN+rVV10": 0.49, "optB88-vdW": 0.16, "RPBE": 2.0}, {"member": "Cl*, 4 in the cell, or 2.4 a nm²", "rev-vdW-DF2": 0.97, "r²SCAN+rVV10": 0.99, "optB88-vdW": 0.59, "RPBE": 2.11}, {"member": "H*, 4 in the cell, or 2.4 a nm²", "rev-vdW-DF2": 0.73, "r²SCAN+rVV10": 0.72, "optB88-vdW": 0.42, "RPBE": 1.87}, {"member": "CH3*, 6 in the cell, or 3.6 a nm²", "note": "On the lowest proposed path DFT couldn't converge this step's saddle, so the barrier is only an estimate, which may be too high or too low. Its own record lists doubts.", "r²SCAN+rVV10": 1.31, "optB88-vdW": 0.91, "RPBE": 2.41}, {"member": "I*, 6 in the cell, or 3.6 a nm²", "note": "On the lowest proposed path DFT couldn't converge this step's saddle, so the barrier is only an estimate, which may be too high or too low. Its own record lists doubts.", "r²SCAN+rVV10": 2.2, "optB88-vdW": 1.87, "RPBE": 5.62}, {"member": "Si*, 26 in the cell, or 15.7 a nm²", "note": "Its own record lists doubts. ", "r²SCAN+rVV10": -0.05, "optB88-vdW": -0.63, "RPBE": 1.24}]}]}